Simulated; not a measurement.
{"formula": "SrLa(AsO4)2", "space_group": "I-4", "property": "magnetocrystalline anisotropy and orbital moments", "method": {"name": "r²SCAN with spin–orbit coupling, by second variation with a local stand-in for r²SCAN's exchange–correlation kernel in the spins' response", "program": "dft", "known_error": "On 20 ferromagnetic metals in our tests, given their measured structures and orders, it had the measured easy direction for 15 and the anisotropy constant within a factor of two for 10, but another order can reverse its sign."}, "notes": ["These values belong to the calculated collinear order, which may well not be the real one, and another order would have others.", "The finest k-mesh has 1,960 points, with 98 empty bands and a smearing of 0.1 eV.", "An element's sites are numbered as they come in the structure.", "The remaining notes are on the crystal's structure and ground state.", "r²SCAN can give a metal moments that are too large, or that the real one lacks, and can choose the wrong order."], "caution": "The crystal's structure or ground state is in some doubt; see the notes after the results.", "values": {"anisotropy_constant_MJ_per_m3": null}, "structure": {"cell": {"a": 5.218, "c": 11.997}, "sites": [["Sr", "2a", 0, 0, 0], ["La", "2c", 0, 0.5, 0.25], ["As", "2b", 0, 0, 0.5], ["As", "2d", 0, 0.5, 0.75], ["O", "8g", 0.1192, 0.2433, 0.4222], ["O", "8g", 0.1276, 0.7446, 0.8242]], "relaxed_in": "r²SCAN", "starting_structure": "a calculated one from the Alexandria database"}, "ground_state": {"method": "r²SCAN", "program": "dft", "energy_above_hull_meV_per_atom": 103, "magnetic_order": "ferromagnetic"}, "notes_on_the_results": {"notes": ["None of the figures below is given as a value, since it is an oxide or a halide that comes out as a metal, which is often false and then spoils the anisotropy.", "Spin–orbit coupling is added to the collinear state by second variation. In r²SCAN the spin moments within atomic spheres are O1 0.11, O2 0.11 μB. The net spin moment gives μ₀M = 0.07 T.", "The spins come out lying in the plane at right angles to c. Along c they cost 0.0042 meV per magnetic atom more, so K = −0.0329 MJ/m³, to within about 0.0035 from the k-points and their smearing.", "Orbital moments within atomic spheres are all under 0.002 μB.", "The remaining notes are on the crystal's structure and ground state.", "The ground state's Fermi level lies about 0.1 eV below a gap of about 4.8 eV, with 1 hole between them for every 12 atoms. The crystal's carriers and moments are those of holes in its anions' p bands. A functional without exact exchange spreads such holes too far, and so can a hybrid on the same symmetric structure. A real crystal would probably trap them, on single anions or in bonds between two, and not be a magnetic metal."]}, "run_times": {"this_property": ["r²SCAN single point with force-theorem magnetic anisotropy, 2 runs (12 atoms, 245 k-points, spin-polarised): 50 s and 1.9 min (1,960-point k-mesh for the non-self-consistent bands) on 16 vCPUs.", "pymatgen, Ewald sums of magnetic dipoles: 1 s on 4 vCPUs (AMD EPYC).", "Together these used 44 vCPU-minutes."]}}